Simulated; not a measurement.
{"formula": "Cd2VO3(PO4)", "space_group": "Cm", "property": "refractive index and optical absorption", "method": {"name": "r²SCAN by independent particles, moved to HSE06's gap, without excitons, local fields, phonons or spin–orbit coupling", "program": "dft", "known_error": "In our tests on 54 crystals with direct gaps over 1.2 eV, it missed the refractive index measured below the gap by 3% on average, while Abbe numbers were about a quarter too high, and absorption near the edge was often only half the measured."}, "notes": ["The onsets share the error of HSE06's gap. In our tests on 35 oxides of early transition metals to which it gave over 4 eV, HSE06's gap was always wider than the measured one, mostly an edge of absorption, by 1.0 eV on average.", "Coordinates of k are in the reciprocal axes of the conventional cell.", "The remaining notes are on the crystal's structure and ground state.", "In our tests on thirteen oxides of pentavalent V, the gap in r²SCAN was from 13% narrower than the measured one to 30% wider, and more often wider."], "values": {"refractive_index_at_long_wavelengths": 1.9, "electronic_permittivity": 3.61, "refractive_index_at_589_nm": 1.95, "refractive_index_at_589_nm_by_polarisation": {"at 19° from a": 1.91, "along b": 1.96, "at 32° from c": 1.97}, "birefringence_at_long_wavelengths": 0.057, "birefringence_at_589_nm": 0.06, "abbe_number": 27, "onset_of_direct_absorption_at_1_per_μm_eV": 4.58, "onset_above_band_gap_eV": 0.16, "onset_of_direct_absorption_at_10_per_μm_eV": 4.7, "direct_absorption_at_589_nm_per_μm": 0, "efficiency_of_an_ideal_solar_cell_0.5_μm_thick_by_direct_absorption_percent": 0.0}, "structure": {"cell": {"a": 6.972, "b": 8.948, "c": 4.786, "beta": 102.44}, "sites": [["Cd", "4b", 0, 0.1944, 0], ["V", "2a", 0.2915, 0, 0.5864], ["P", "2a", 0.7305, 0, 0.4067], ["O", "2a", 0.133, 0, 0.2675], ["O", "2a", 0.5301, 0, 0.5077], ["O", "2a", 0.8914, 0, 0.6802], ["O", "4b", 0.2354, 0.3579, 0.2287], ["O", "4b", 0.2667, 0.1553, 0.7759]], "relaxed_in": "r²SCAN", "starting_structure": "a calculated one from the Open Quantum Materials Database"}, "ground_state": {"method": "r²SCAN", "program": "dft", "energy_above_hull_meV_per_atom": 0, "magnetic_order": "none"}, "notes_on_the_results": {"notes": ["Every transition is moved up by 1.21 eV, which makes the least direct gap 4.56 eV, as in HSE06. The band gap in HSE06 is 4.41 eV, and without phonons nothing is absorbed between the two.", "The transition across r²SCAN's least direct gap, at the zone-boundary point k = (0, 0, 0.5), is weak: its Kane energy 2|p|²/m is 0.31 eV, as a mean over polarisations. No transition at that point up to 3.0 eV higher has a mean Kane energy of 1 eV.", "Some polarisation reaches 1 per μm at 4.56 eV, and at 4.67 eV all of them do, a spread of 0.11 eV. The first polarisation lies along c and the last perpendicular to the bc plane, 89° apart.", "Up to 12 eV, the mean ε₂, smoothed by 0.1 eV, has peaks of 3.0 at 5.3 eV and 3.9 at 8.6 eV."]}, "run_times": {"this_property": ["HSE06 single point with band energies (11 atoms, 36 k-points, bands at 7 k-points): 8 s on 16 vCPUs (AMD EPYC).", "r²SCAN single point with independent-particle optics (11 atoms, 120 k-points, 60-point k-mesh for the optics, 88 bands, k·p interpolation between the k-points): 63 s on 4 vCPUs (Intel Xeon).", "r²SCAN single point with independent-particle optics (11 atoms, 120 k-points, 1 k-point for the optics, 23 empty bands): 37 s on 4 vCPUs (Intel Xeon).", "Together these used 8.8 vCPU-minutes."]}}